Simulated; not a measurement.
{"formula": "Zr2Mn17", "space_group": "Cm", "property": "magnetic ground state among collinear orders", "method": {"name": "r²SCAN", "program": "dft", "known_error": "On metals of V to Ni other than oxides and halides in our tests, it told rightly whether a magnet has a net moment or is an antiferromagnet in 82 of 96, made strong magnets' net moments 14% too large on average, and gave moments to 13 of 22 that have no magnetic order. Its competing phases and elements may have used any of our builds. Put on one zero, their energies agreed within 0.13 meV per atom in nine of ten, but about one magnetic run in fifty ended in another state."}, "notes": ["The moments are spins alone, and a site's is that within a sphere whose radius is about 0.4 of its atom's shortest bond.", "A label such as Zr2 counts that element's sites, in the structure's order.", "Plain r²SCAN's moments in the antiferromagnetic metals that we tested were about right where the measured ones are large, but 1 to 2 μB too high where those are about 2 μB or less. Plain r²SCAN also gives moments, small or large, to many metals that have no magnetic order.", "r²SCAN's large moments on Mn made several metals' volumes over 5% too large in our tests."], "caution": "Some of these results are doubtful; see the notes after them.", "values": {"magnetic_order": "antiferromagnetic", "kind_of_order_is_decided_in_this_method": false, "net_moment_μB_per_formula_unit": 0.0, "site_moments_μB": {"Zr2": [0.03, -0.03], "Zr1": [0.26, -0.26], "Mn3": [3.72, -3.72], "Mn5": [3.71, -3.71], "Mn11": [3.31, -3.31], "Mn4": [3.09, -3.09], "Mn10": [3.34, -3.34], "Mn6": [3.62, -3.62], "Mn8": [3.49, -3.49], "Mn9": [3.39, -3.39], "Mn7": [3.49, -3.49], "Mn1": [3.53, -3.53], "Mn2": [3.51, -3.51]}, "list_of_orders": [{"order": "spins opposed in 76% of the Mn–Mn pairs at 2.54 Å, none at 2.61 Å, 2/3 at 2.64 Å, half at 2.70 Å and half at 2.73 Å", "energy_meV_per_magnetic_atom": -258}, {"order": "the ground state's order (spins opposed in 52% of the Mn–Mn pairs at 2.54 Å, 1/3 at 2.61 Å, 8/9 at 2.64 Å, all at 2.70 Å and 2/3 at 2.73 Å)", "energy_meV_per_magnetic_atom": -255}, {"order": "spins opposed in 52% of the Mn–Mn pairs at 2.54 Å, all at 2.61 Å, 2/3 at 2.64 Å, all at 2.70 Å and half at 2.73 Å", "energy_meV_per_magnetic_atom": -243}, {"order": "spins opposed in 76% of the Mn–Mn pairs at 2.54 Å, none at 2.61 Å, 2/3 at 2.64 Å, none at 2.70 Å and half at 2.73 Å", "energy_meV_per_magnetic_atom": -243}, {"order": "parallel spins on Mn with Zr opposed", "energy_meV_per_magnetic_atom": 0}]}, "structure": {"cell": {"a": 9.972, "b": 8.9, "c": 6.678, "beta": 99.34}, "sites": [["Zr", "2a", 0, 0, 0], ["Zr", "2a", 0.2958, 0, 0.7102], ["Mn", "2a", 0.0037, 0, 0.5034], ["Mn", "2a", 0.3023, 0, 0.2182], ["Mn", "2a", 0.5653, 0, 0.4894], ["Mn", "2a", 0.6733, 0, 0.8902], ["Mn", "2a", 0.757, 0, 0.2736], ["Mn", "4b", 0.0015, 0.3467, 0.047], ["Mn", "4b", 0.0609, 0.2488, 0.718], ["Mn", "4b", 0.1411, 0.2066, 0.3571], ["Mn", "4b", 0.2557, 0.2503, 0.0097], ["Mn", "4b", 0.3123, 0.3466, 0.6546], ["Mn", "4b", 0.4003, 0.2366, 0.3652]], "relaxed_in": "r²SCAN", "starting_structure": "a calculated one from the Alexandria database"}, "ground_state": {"method": "r²SCAN", "program": "dft", "energy_above_hull_meV_per_atom": 79}, "notes_on_the_results": {"notes": ["By their coarse meshes of k-points, the list's energies can be several meV off.", "The crystal's relaxation began in space group R-3m with 19 atoms in the primitive cell, and didn't keep that symmetry.", "The magnetic order is undecided, since the lowest states are too close to rank with confidence. One of them has a net moment of 10.0 μB per formula unit, and the values are for another. Spins are opposed in all of the Mn10–Mn11 pairs at 2.45 Å and in all of the Mn4–Mn9 pairs at 2.46 Å.", "This is the lowest state found from 102 collinear starts. The list's distances and energies, per Mn, are from rougher runs with fewer k-points, on one structure from earlier in the search, far from the final one. With the two compared states relaxed and with the full k-points, this state lies 47 meV per Mn below the state that parallel spins led to. The order that is lowest in the list ends 5.6 meV per Mn above this one. Some spins of a parallel start turned over by themselves, so there is no relaxed parallel state to compare with. The list leaves out further states, from −223 up.", "By our own fit to the orders' energies, the couplings compete. So a non-collinear order, which this search leaves out, may be lower."]}}